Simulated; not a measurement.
{"material": "amorphous SiO₂/largely crystalline HfO₂ with an oxide layer of Mg, at 10.9×10¹⁴ cations/cm²", "family": "thinner and thicker dipole layers between amorphous silica and largely crystalline hafnia", "design": {"dopant": "Mg", "codopant": null, "share": 50, "cations": 12}, "added_cations_1e14_per_cm2": {"Mg": 10.88}, "method": "Learned potentials made this structure. NEP89 quenched the two films, and PET-MAD relaxed them, and then, with every mass set to 25 u, melted the middle of the stack at 5000 K, held it at 3200 K for 4.5 ps, cooled it to 1400 K in 9 ps and then to 100 K, and relaxed it. r²SCAN at 500 eV (PAW, Γ point, dipole correction) then relaxed it for up to 12 steps, towards 0.12 eV/Å. Atoms tagged 0 stayed where the potentials put them, and those tagged 2 moved as one body. The undoped stacks' and crystalline oxides' values were calculated beforehand in the DFT code, with the same PAW files. A threshold shift is the vacuum step of a blank, which is the same stack with a layer of HfO₂, less this stack's. The blank's layer has as many cations as this one. What HSE06 adds to the blank is taken from a blank with eight. No cell was tested for whether bonds still join the silica to the hafnia.", "check_against_measurements": "At this dose the method failed its check. With La, Al and Y, mean shifts from the blank were 0.37 V off, where predicting no shift gives 0.29, though the three came out in the measured order. From the stack with no layer, which wasn't the check's zero, they were 0.20 V off. The measured values were interpolated or scaled from other doses, and the other elements and quantities are unchecked at this one. Measured with Mg alone, in other stacks: −0.2 V (Ritzenthaler et al., ICICDT 2015) and −0.5 V (Sato et al., VLSI Symposium 2008), both at unknown doses.", "limits": "There is no silicon channel, gate metal or fixed charge, and the layer was put at the interface by hand. The potentials have no explicit long-range electrostatics. PET-MAD's energies favour large dipoles more than r²SCAN's do, so it probably exaggerates differences between layers. The slab's free faces can set its gap. The melt's height is fixed by an assumed volume for each oxide, which the added thickness mostly repeats.", "note": "This is one small glass. Its step scatters from glass to glass by 0.6 to 1.2 V, depending on the layer, so only the mean of many is a prediction. A state's shares are as the DFT code divides it among the atoms, and another division would give other shares.", "zero_of_the_shifts": "The blank only adds HfO₂ to HfO₂, which should shift nothing, yet its vacuum step lies 0.41 ± 0.05 V from that of the stack with no layer, for an unknown cause. So the zero of these shifts is unsure by about that much, and those from the blank were mostly more negative than the measured ones.", "threshold_shift_of_all_cells_V": {"mean": -0.498, "standard_error": 0.091, "cells": 128, "mean_from_the_stack_with_no_layer": -0.088}, "r2SCAN": {"vacuum_step_hafnia_less_silica_eV": 0.016, "slab_gap_eV": 3.917, "highest_filled_state_shares": {"O": 0.95, "Si": 0.0, "Hf": 0.05, "Mg": 0.0}, "lowest_empty_state_shares": {"O": 0.62, "Si": 0.13, "Hf": 0.1, "Mg": 0.16}, "threshold_shift_V": -1.875, "largest_force_left_eV_per_angstrom": 0.069, "dopants": {"Mg": {"effective_coordination_number": 4.25, "oxygen_bond_angstrom": 2.018, "share_of_its_oxygens_on_Si": 0.49, "share_of_its_oxygens_on_Hf": 0.65}}, "Si_O_Si_bridges": 41, "oxygens_on_one_Si": 15, "O_O_bonds": 0}, "structure_from_the_learned_potentials": {"cell_angstrom": [10.5, 10.5, 29.0], "elements": "O Si O O O O Si O O O Si O O Si O O Si Si Si O O Si O O O Si Si O Si O O O Si O O Si Si O O Si O Si O Si O O O O Si Si O O Si O O Si O O Si O O O O O O O Si O O O Si O O O Hf O O O O O Hf O O Hf O O Hf O O O Hf O O O Hf O O O Hf O Hf O O O O O O O O O O O Hf O O Hf Hf Hf O O Hf O O Hf Hf Hf Hf Hf Hf Hf O O O Hf Hf Hf O O O O O O Hf O Mg O Mg Mg Mg O Mg O O O Mg Mg O O O Mg O Mg O O Mg O Mg Mg", "tags": "010010001011001101110100101100110100100110001000000100100001011101101111112212221112112212212112212111222112122222112122222121222111111121111212111111111111111111111111", "positions_angstrom": [[7.891, 5.193, 6.498], [9.237, 1.942, 10.949], [6.822, 0.282, 8.228], [1.609, 0.13, 8.179], [2.115, 0.928, 10.403], [0.536, 1.276, 6.057], [8.693, 3.921, 7.163], [8.406, 7.182, 8.2], [3.537, 8.912, 12.5], [0.491, 7.145, 8.092], [8.611, 4.822, 10.223], [7.868, 1.82, 10.002], [2.058, 3.404, 5.549], [9.74, 7.282, 9.138], [9.607, 6.132, 10.284], [6.966, 9.068, 10.315], [4.563, 2.6, 8.437], [2.36, 8.011, 11.799], [2.92, 5.015, 11.623], [7.075, 5.232, 10.622], [5.439, 8.671, 7.932], [8.544, 9.173, 10.994], [3.94, 5.146, 5.41], [1.858, 6.798, 5.819], [2.783, 5.286, 9.986], [4.308, 0.776, 6.108], [5.713, 5.871, 11.233], [9.068, 0.156, 11.35], [6.03, 9.64, 9.082], [7.02, 7.79, 6.026], [9.076, 4.208, 13.958], [4.108, 0.98, 12.217], [7.302, 1.797, 8.494], [9.618, 8.711, 9.856], [4.41, 7.724, 5.664], [0.564, 7.515, 6.496], [8.474, 5.006, 15.247], [9.622, 7.086, 5.868], [4.414, 2.258, 5.36], [3.763, 0.969, 10.679], [10.002, 1.927, 12.504], [1.221, 1.483, 8.981], [6.127, 2.892, 8.535], [3.434, 6.524, 6.146], [4.579, 4.843, 11.769], [3.928, 3.719, 7.482], [5.436, 10.142, 5.751], [4.317, 1.161, 7.7], [8.194, 6.815, 6.619], [3.628, 3.622, 5.894], [8.135, 2.38, 7.21], [2.475, 6.466, 12.306], [0.884, 2.815, 6.478], [3.536, 6.479, 7.756], [10.357, 1.722, 9.746], [1.424, 10.497, 6.557], [8.848, 4.271, 8.723], [2.868, 0.084, 5.82], [5.616, 8.594, 6.315], [9.116, 3.639, 11.172], [0.703, 9.109, 6.238], [5.983, 7.023, 12.329], [2.014, 3.876, 12.192], [4.752, 10.198, 10.033], [10.112, 3.799, 6.389], [4.064, 2.382, 9.938], [3.435, 6.631, 9.374], [1.507, 2.741, 7.994], [4.967, 6.803, 10.038], [8.515, 8.238, 12.293], [3.986, 5.603, 16.836], [2.691, 7.908, 10.135], [9.882, 8.506, 19.518], [6.775, 5.84, 19.988], [10.165, 0.594, 22.111], [8.417, 9.978, 21.824], [9.621, 4.876, 16.388], [6.665, 9.656, 23.636], [8.416, 7.254, 21.632], [8.413, 2.005, 21.624], [2.645, 2.934, 16.529], [1.011, 3.216, 18.052], [2.413, 8.709, 18.436], [4.914, 8.508, 23.213], [8.081, 9.25, 17.06], [3.437, 0.662, 19.788], [1.414, 8.51, 23.217], [1.413, 4.732, 21.826], [4.027, 1.832, 15.105], [4.914, 9.979, 21.821], [8.414, 3.255, 23.21], [6.423, 0.844, 19.882], [8.415, 4.729, 21.824], [6.101, 3.314, 18.203], [8.296, 7.258, 19.592], [3.166, 1.963, 23.58], [3.169, 7.214, 23.589], [0.456, 7.142, 15.05], [6.664, 5.843, 22.115], [2.842, 6.181, 19.901], [0.41, 0.205, 15.475], [3.338, 3.507, 19.854], [4.912, 4.731, 21.825], [6.661, 7.215, 23.584], [6.663, 1.963, 23.578], [8.229, 6.584, 17.742], [10.451, 5.802, 19.979], [4.91, 7.256, 21.629], [1.555, 0.474, 13.788], [4.912, 2.005, 21.624], [10.161, 1.962, 23.583], [1.414, 9.98, 21.824], [3.164, 0.594, 22.109], [1.411, 7.258, 21.634], [4.954, 9.494, 17.659], [6.684, 10.025, 18.439], [8.416, 8.508, 23.215], [9.505, 7.672, 16.543], [3.163, 9.656, 23.637], [1.411, 2.007, 21.627], [4.913, 3.255, 23.21], [10.166, 9.654, 23.64], [10.162, 7.212, 23.592], [1.114, 7.561, 19.467], [10.164, 5.845, 22.118], [1.731, 4.468, 19.45], [1.412, 3.258, 23.212], [6.666, 0.592, 22.109], [3.163, 5.846, 22.117], [3.168, 10.468, 17.957], [6.69, 8.404, 19.564], [1.758, 1.065, 16.769], [4.172, 1.849, 17.594], [7.6, 10.418, 15.392], [5.832, 2.628, 16.191], [4.874, 2.302, 19.508], [6.663, 4.404, 23.638], [9.322, 9.532, 14.594], [2.582, 4.949, 17.45], [0.672, 6.846, 17.578], [5.128, 6.164, 17.809], [10.164, 4.403, 23.64], [3.501, 0.262, 14.026], [3.162, 4.404, 23.64], [0.647, 0.245, 12.008], [1.248, 3.576, 15.242], [0.971, 5.48, 16.082], [6.823, 5.122, 18.037], [7.191, 7.677, 13.669], [0.944, 8.715, 12.128], [4.784, 8.412, 15.973], [6.907, 1.652, 14.527], [4.375, 4.208, 16.044], [8.259, 6.627, 14.936], [10.151, 8.003, 13.464], [5.118, 8.56, 11.428], [0.35, 9.244, 16.717], [9.435, 1.54, 15.635], [6.773, 0.972, 16.948], [5.071, 6.976, 19.64], [6.23, 9.08, 14.736], [0.482, 3.622, 13.282], [3.169, 9.528, 15.615], [7.151, 4.264, 15.879], [1.936, 8.042, 16.378], [3.514, 6.854, 15.931], [8.591, 2.355, 13.915], [10.172, 3.055, 16.675]]}, "structure_after_r2SCAN": {"cell_angstrom": [10.5, 10.5, 29.0], "elements": "O Si O O O O Si O O O Si O O Si O O Si Si Si O O Si O O O Si Si O Si O O O Si O O Si Si O O Si O Si O Si O O O O Si Si O O Si O O Si O O Si O O O O O O O Si O O O Si O O O Hf O O O O O Hf O O Hf O O Hf O O O Hf O O O Hf O O O Hf O Hf O O O O O O O O O O O Hf O O Hf Hf Hf O O Hf O O Hf Hf Hf Hf Hf Hf Hf O O O Hf Hf Hf O O O O O O Hf O Mg O Mg Mg Mg O Mg O O O Mg Mg O O O Mg O Mg O O Mg O Mg Mg", "tags": "010010001011001101110100101100110100100110001000000100100001011101101111112212221112112212212112212111222112122222112122222121222111111121111212111111111111111111111111", "positions_angstrom": [[7.891, 5.193, 6.498], [9.265, 1.902, 10.912], [6.822, 0.282, 8.228], [1.609, 0.13, 8.179], [2.125, 0.942, 10.384], [0.536, 1.276, 6.057], [8.693, 3.921, 7.163], [8.406, 7.182, 8.2], [3.583, 8.841, 12.469], [0.491, 7.145, 8.092], [8.664, 4.8, 10.228], [7.867, 1.819, 9.994], [2.058, 3.404, 5.549], [9.74, 7.282, 9.138], [9.649, 6.121, 10.274], [6.964, 9.069, 10.315], [4.563, 2.6, 8.437], [2.418, 7.937, 11.759], [3.014, 4.943, 11.544], [7.14, 5.208, 10.616], [5.439, 8.671, 7.932], [8.55, 9.167, 10.959], [3.94, 5.146, 5.41], [1.858, 6.798, 5.819], [2.845, 5.234, 9.923], [4.308, 0.776, 6.108], [5.757, 5.833, 11.168], [9.038, 0.148, 11.328], [6.03, 9.64, 9.082], [7.02, 7.79, 6.026], [9.424, 4.215, 13.773], [4.238, 0.904, 12.136], [7.302, 1.797, 8.494], [9.615, 8.729, 9.809], [4.41, 7.724, 5.664], [0.564, 7.515, 6.496], [8.829, 5.012, 15.052], [9.622, 7.086, 5.868], [4.414, 2.258, 5.36], [3.772, 0.952, 10.635], [10.13, 1.878, 12.406], [1.221, 1.483, 8.981], [6.127, 2.892, 8.535], [3.434, 6.524, 6.146], [4.66, 4.773, 11.693], [3.928, 3.719, 7.482], [5.436, 10.142, 5.751], [4.317, 1.161, 7.7], [8.194, 6.815, 6.619], [3.628, 3.622, 5.894], [8.135, 2.38, 7.21], [2.547, 6.382, 12.244], [0.884, 2.815, 6.478], [3.536, 6.479, 7.756], [10.319, 1.676, 9.66], [1.424, 10.497, 6.557], [8.848, 4.271, 8.723], [2.868, 0.084, 5.82], [5.616, 8.594, 6.315], [9.156, 3.59, 11.138], [0.703, 9.109, 6.238], [6.001, 6.966, 12.278], [2.166, 3.742, 12.05], [4.738, 10.174, 9.984], [10.112, 3.799, 6.389], [4.069, 2.382, 9.931], [3.485, 6.599, 9.359], [1.507, 2.741, 7.994], [5.03, 6.744, 9.968], [8.562, 8.19, 12.218], [4.306, 5.482, 16.541], [2.742, 7.865, 10.105], [10.161, 8.205, 18.863], [7.078, 5.649, 19.713], [10.574, 0.429, 21.837], [8.827, 9.813, 21.55], [10.031, 4.981, 16.15], [7.075, 9.491, 23.362], [8.826, 7.089, 21.358], [8.822, 1.84, 21.351], [2.973, 2.82, 16.302], [1.374, 3.077, 17.869], [2.676, 8.683, 18.228], [5.324, 8.344, 22.939], [8.374, 9.104, 16.714], [3.836, 0.544, 19.553], [1.823, 8.345, 22.943], [1.823, 4.567, 21.553], [4.305, 1.746, 14.898], [5.324, 9.814, 21.548], [8.823, 3.091, 22.937], [6.833, 0.709, 19.592], [8.825, 4.564, 21.551], [6.447, 3.182, 17.926], [8.571, 7.051, 19.348], [3.575, 1.798, 23.306], [3.579, 7.05, 23.315], [0.721, 7.15, 14.873], [7.074, 5.678, 21.842], [3.261, 6.085, 19.602], [0.57, 0.245, 15.377], [3.752, 3.395, 19.649], [5.322, 4.566, 21.551], [7.071, 7.05, 23.31], [7.073, 1.799, 23.304], [8.473, 6.393, 17.504], [10.871, 5.638, 19.717], [5.32, 7.091, 21.355], [1.722, 0.45, 13.702], [5.322, 1.84, 21.351], [10.57, 1.797, 23.31], [1.823, 9.815, 21.55], [3.574, 0.429, 21.836], [1.821, 7.093, 21.36], [5.281, 9.32, 17.492], [7.049, 9.871, 18.164], [8.825, 8.343, 22.941], [9.901, 7.501, 16.535], [3.573, 9.491, 23.363], [1.82, 1.842, 21.353], [5.322, 3.091, 22.936], [10.576, 9.49, 23.366], [10.571, 7.048, 23.319], [1.502, 7.413, 19.21], [10.573, 5.681, 21.844], [2.136, 4.336, 19.21], [1.822, 3.093, 22.939], [7.076, 0.428, 21.835], [3.573, 5.681, 21.843], [3.533, 10.372, 17.714], [7.04, 8.256, 19.314], [2.108, 0.956, 16.542], [4.502, 1.762, 17.359], [7.8, 10.277, 15.086], [6.133, 2.508, 15.943], [5.252, 2.164, 19.268], [7.073, 4.239, 23.364], [9.597, 9.756, 14.226], [2.989, 4.773, 17.239], [1.194, 6.689, 17.334], [5.471, 6.134, 17.441], [10.573, 4.238, 23.367], [3.645, 0.172, 13.922], [3.572, 4.239, 23.366], [0.607, 0.127, 12.08], [1.566, 3.523, 15.054], [1.429, 5.473, 15.717], [7.105, 4.981, 17.75], [7.309, 7.479, 13.54], [0.997, 8.635, 12.052], [5.07, 8.233, 15.827], [7.147, 1.551, 14.283], [4.736, 4.122, 15.734], [8.563, 6.611, 14.728], [10.213, 7.956, 13.405], [5.222, 8.586, 11.494], [0.601, 9.184, 16.476], [9.694, 1.657, 15.58], [6.986, 0.79, 16.661], [5.379, 6.838, 19.356], [6.408, 8.955, 14.486], [0.715, 3.471, 13.183], [3.528, 9.422, 15.501], [7.557, 4.161, 15.653], [2.219, 8.029, 16.129], [3.712, 6.696, 15.651], [8.801, 2.392, 13.874], [10.479, 3.146, 16.565]]}, "run_times": ["melt and quench of 2 cells with the learned potential PET-MAD, 64 runs (168 atoms): 2,048 to 5,435 s each on 4 vCPUs (AMD EPYC, Intel Xeon).", "r²SCAN relaxation, 128 runs (168 atoms): 111 to 1,016 s each on 16 vCPUs (AMD EPYC, Intel Xeon).", "HSE06 single point, 4 runs (168 atoms): 385 to 671 s each on 16 vCPUs (AMD EPYC, Intel Xeon)."]}